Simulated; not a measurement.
{"formula": "Zn2In2S5", "space_group": "R3m", "property": "point defect", "of": {"defect": "S vacancy", "site": ["S", "3a", 0, 0, 0.951]}, "method": {"name": "r²SCAN+rVV10 supercell at one k-point, searched from several starting structures in PBEsol, corrected for its size, and set against HSE06's band edges", "program": "VASP 6.6.1, with our DFT code for the band edges and the permittivity, and pydefect 0.10.1 for the correction", "known_error": "Seven anion vacancies' levels were 0.6 eV from measured ones on average; formation energies were 0.5 eV off for Schottky and Frenkel pairs, nearly all in halides, and a like calculation of neutral oxygen vacancies was 0.8 eV off."}, "caution": "Some of these results are doubtful; see the notes after them.", "values": {"host_band_gap_eV": 0.86, "stable_charges": [2, 0], "further_charges_may_be_stable": true, "transition_levels": [{"charges": "+2/0", "above_valence_band_eV": 0.24, "below_conduction_band_eV": 0.62}], "formation_energy_with_fermi_level_at_valence_band_top_eV": {"+2": 1.08, "+1": 1.51, "0": 1.56}, "formation_energy_with_fermi_level_in_mid_gap_eV": 1.56, "growth_for_these_energies": {"favours_the_defect": "most", "chemical_potentials_from_elements_at_0_K_eV": {"S": -1.1}, "in_equilibrium_with": ["the phases into which the crystal would decompose, in its place", "solid ZnS from the Materials Project", "solid ZnIn₂S₄ from the Materials Project", "solid InS from the Materials Project"]}, "opposite_growth": {"chemical_potentials_from_elements_at_0_K_eV": {"S": 0.0}, "in_equilibrium_with": ["the phases into which the crystal would decompose, in its place", "elemental S"], "adds_to_formation_energy_eV": 1.1}}, "structure": {"cell": {"a": 3.864, "c": 45.492}, "sites": [["Zn", "3a", 0, 0, 0], ["Zn", "3a", 0, 0, 0.1691], ["In", "3a", 0, 0, 0.407], ["In", "3a", 0, 0, 0.585], ["S", "3a", 0, 0, 0.0961], ["S", "3a", 0, 0, 0.2233], ["S", "3a", 0, 0, 0.3522], ["S", "3a", 0, 0, 0.4886], ["S", "3a", 0, 0, 0.951]], "relaxed_in": "r²SCAN+rVV10", "starting_structure": "a calculated one from the Materials Project"}, "ground_state": {"method": "r²SCAN+rVV10", "program": "our DFT code", "energy_above_hull_meV_per_atom": 86, "magnetic_order": "none"}, "notes_on_the_results": {"notes": ["The perfect crystal gains by a distortion that a defect or a carrier set off in another calculation, so it is probably unstable at 0 K, and these numbers are for the undistorted form.", "Charges from +2 to 0 were calculated, in a supercell of 63 atoms whose images lie 10.2 Å apart. There, at one mean-value k-point, away from Γ, VASP relaxed ten defect structures with PBEsol, and then, with r²SCAN+rVV10, the best at each charge that the defect held. A relaxation stops, often at its first step in the second functional, once it is predicted to gain under 4 meV more in the first or 8 meV in the second, and that gain is counted. One that runs out of steps may have up to 50 meV left. The size correction (after Kumagai and Oba) uses a static permittivity of 11.7 to 12.1 by axis, from our DFT code's perturbation theory with r²SCAN. That functional gives this crystal a direct gap of only 0.38 eV, so the permittivity is a rough one, from a coarse k-mesh that avoids the points of high symmetry. Of three sites it is on the one that is lowest at a charge of +2, by 0.16 and 0.47 eV in PBEsol. Its other charges were started only there, and on another site its levels may differ. Of the five sites that S has, only three were calculated.", "Aligned by the mean electrostatic potential, HSE06's valence-band top lies 0.35 eV below r²SCAN+rVV10's, and its conduction-band bottom 0.13 eV above r²SCAN+rVV10's, whose gap is 0.38 eV with the supercell's settings. Unless it is said below, a deep level stays put while those edges move, so its depth changes by that edge's shift.", "The level (+2/0) takes more than one electron at once (negative U), and there the charge +1 lies 0.19 eV higher.", "At a charge of +2, its nearest Zn (at first 2.23 Å away) moves about 0.7 Å outwards, and its 3 nearest In (at first 2.68 Å away) move about 0.25 Å outwards. At a charge of 0, one Zn atom nearby moves 1.3 Å towards the site, and then has 3 S at 2.99 Å and 3 In at 3.32 to 3.38 Å.", "These energies put the crystal 86 meV per atom above its competing phases of other formulas, so it is taken as level with them, which narrows the chemical potentials' range or fixes them.", "At a charge of +2 the defect can capture an electron from the conduction-band bottom, which frees 0.43 eV. Its luminescence isn't settled, since with the atoms held the charge of +1 didn't stay on the defect, so these numbers are only for information. The atoms then move, by 8.8 amu^½ Å in mass-weighted distance, and give 0.76 eV to phonons, which is more than that, so it gives off no light. Of that relaxation, 0.09 eV is the correction for the cell's size, mostly for the ions' polarisation beyond it. The motion and its forces are only those within the cell. By the forces that set off that motion, the phonons' mean energy is 10 meV, and so the Huang–Rhys factor is 77. The two states' parabolas cross 0.04 eV up, which is the classical barrier to capture without light. Any error in HSE06's gap passes into these energies. This capture is at the level (+2/+1), 0.43 eV above the valence-band top and 0.43 eV below the conduction-band bottom. That isn't among the levels above, since the state at a charge of +1 misses being stable by 0.19 eV where it comes nearest. In that state, with one unpaired electron and 50% of the atoms' spin on one Zn, its nearest Zn (at first 2.23 Å away) moves about 0.25 Å inwards, and its 3 nearest In (at first 2.68 Å away) move about 0.2 Å outwards.", "No run was made at a negative charge, since the search stops where PBEsol shows no level of the defect's own for more electrons, so such a state isn't ruled out. That near the valence-band top, and at so high a charge, (+2/0) may not lie in the gap at all, given the error of the correction for the cell's size.", "No growth is in equilibrium with so unstable a crystal. Its own atoms' chemical potentials are on average 0.09 eV higher than those that are used, and one element's may be many times that, which would shift the formation energies, but not the levels.", "The level (+2/0) lies inside r²SCAN's own valence band, and would leave the gap if it moved with that edge to HSE06's. Only the nearest neighbours are listed, so longer bonds may be left out.", "The remaining notes are on the crystal's structure and ground state.", "In r²SCAN+rVV10, a gap as narrow as this crystal's is often half the real one, or less."]}, "run_times": {"this_property": ["Our DFT code, r²SCAN single point, 2 runs (9 atoms): 4 s (64 k-points) and 8 s (200 k-points) on 4 vCPUs (AMD EPYC).", "Our DFT code, r²SCAN single point with band energies, 2 runs (9 atoms, 128 k-points): 7 s (bands at 13 k-points) and 14 s (bands at 88 k-points) on 4 vCPUs (AMD EPYC).", "Our DFT code, HSE06 single point with band energies (9 atoms, 100 k-points, bands at 1 k-point): 58 s on 16 vCPUs (AMD EPYC).", "Our DFT code, r²SCAN single point with band energies (9 atoms, 121 k-points, bands at 4 k-points): 8 s on 4 vCPUs (AMD EPYC).", "Our DFT code, r²SCAN DFPT permittivity and Born charges with their ground state (9 atoms, 49 k-points): 4.4 min on 4 vCPUs (AMD EPYC).", "Our DFT code, r²SCAN DFPT Γ-point phonons with their ground state (9 atoms, 49 k-points): 9.1 min on 16 vCPUs (AMD EPYC).", "pydefect, finite-size charge corrections, 14 runs: 2 to 6 s each on 4 vCPUs, summing to 41 s.", "Its runs, timed or not, include those on the perfect crystal, and any on an element, but not those behind its hull of competing phases."]}}